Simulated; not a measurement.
{"formula": "ZrTi2Ga4", "space_group": "I4/mmm", "property": "Bader charges", "method": {"name": "r²SCAN, with Bader's analysis of the density", "program": "our DFT code", "known_error": "In our tests on over 100 crystals, our DFT code's and VASP's mean charges of an element differed by 0.01 e in the median, and by about 0.3 e at most, in perchlorates, where our DFT code's match a calculation with all the electrons."}, "notes": ["A Bader charge is not an oxidation state: in a salt it's usually smaller, and in an alloy it also counts how the atoms share the space.", "Our own script averages the atoms' charges, and gives any maximum of the density on a bond between two like atoms of a non-metal or metalloid to those atoms.", "Electrons between the atoms, as in an electride, count as an atom's unless the density has a maximum there."], "values": {"mean_charges_e": {"Zr": 1.4, "Ti": 1.05, "Ga": -0.87}, "mean_basin_volumes_Å3": {"Zr": 16.1, "Ti": 11.6, "Ga": 19.1}}, "structure": {"cell": {"a": 6.52, "c": 5.448}, "sites": [["Zr", "2a", 0, 0, 0], ["Ti", "4d", 0, 0.5, 0.25], ["Ga", "8h", 0.3048, 0.3048, 0]], "relaxed_in": "r²SCAN", "starting_structure": "a calculated one from the Materials Project"}, "ground_state": {"method": "r²SCAN", "program": "our DFT code", "energy_above_hull_meV_per_atom": 0, "magnetic_order": "none"}, "run_times": {"this_property": ["Our DFT code, r²SCAN single point with Bader charges (7 atoms, 9×9×9 k-mesh): 9 s on 4 vCPUs (AMD EPYC)."]}}